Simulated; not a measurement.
{"formula": "NaIO2F2", "space_group": "Cmcm", "property": "electric field gradients and quadrupole couplings", "method": {"name": "r²SCAN", "program": "dft", "known_error": "In our tests on 74 crystals, 83 quadrupole couplings of various elements lay typically 10% from the measured ones, and within 25% four times in five, though small ones can be far off."}, "notes": ["The gradients are for atoms at rest. Vzz is the tensor's principal value of largest size. A coupling is the size of eQVzz/h, for the isotope's tabulated quadrupole moment Q (Stone, IAEA, INDC(NDS)-0833, 2021).", "Spin–orbit coupling is left out, which can move the gradients at and beside I. In our tests it moved some heavy elements' by next to nothing, and Bi's in Bi₂Se₃ by over half.", "The remaining notes are on the crystal's structure and ground state.", "The gap of a halide in r²SCAN is typically 25 to 35% too narrow, by our tests."], "caution": "Some of these results are doubtful; see the notes after them.", "values": {"sites": {"Na": {"Vzz_1e21_V_per_m2": -0.94, "asymmetry": 0.7, "isotope": "23Na", "quadrupole_coupling_size_MHz": 2.37, "highest_NQR_line_MHz": 1.28}, "I": {"Vzz_1e21_V_per_m2": -71.0, "asymmetry": 0.83, "Vzz_axis": "along b", "isotope": "127I", "quadrupole_coupling_size_MHz": 1182, "highest_NQR_line_MHz": 322}, "O": {"Vzz_1e21_V_per_m2": 14.9, "asymmetry": 0.04, "isotope": "17O", "quadrupole_coupling_size_MHz": 9.23, "highest_NQR_line_MHz": 2.77}, "F": {"Vzz_1e21_V_per_m2": 12.7, "asymmetry": 0.17}}}, "structure": {"cell": {"a": 6.965, "b": 7.29, "c": 7.343}, "sites": [["Na", "4a", 0, 0, 0], ["I", "4c", 0, 0.464, 0.25], ["O", "8f", 0, 0.3112, 0.0606], ["F", "8g", 0.2073, 0.9642, 0.25]], "relaxed_in": "r²SCAN", "starting_structure": "a measured one from the Crystallography Open Database"}, "ground_state": {"method": "r²SCAN", "program": "dft", "energy_above_hull_meV_per_atom": 0, "magnetic_order": "none"}, "notes_on_the_results": {"notes": ["By Löwdin's projections, I's p orbital along the axis of Vzz holds 1.12 electrons, and the two across it 0.80 each on average. These counts move charge from anions to cations, so they compare only between sites with like neighbours, and to about 0.03 electron. In our tests such counts followed large changes of a gradient, but not always those of about 10%.", "Where the asymmetry is near 1, Vzz's sign and axis say little."]}, "run_times": {"this_property": ["r²SCAN single point with electric field gradients (12 atoms, 216 k-points): 16 s on 4 vCPUs (AMD EPYC).", "r²SCAN single point (12 atoms, 216 k-points): 19 s on 4 vCPUs (AMD EPYC).", "Together these used 2.3 vCPU-minutes."]}}